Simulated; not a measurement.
{"formula": "Au2S", "space_group": "Pn-3m", "property": "refractive index and optical absorption", "method": {"name": "r²SCAN with spin–orbit coupling, by independent particles, with the shift that would give HSE06's gap without the coupling, and without excitons, local fields or phonons", "program": "dft", "known_error": "In our tests it missed 15 measured gaps of compounds of Tl, Pb or Bi by 0.4 eV on average, mostly too low, and eight refractive indices were 4% too high."}, "notes": ["Each transition is smeared by 0.1 eV, which limits how well an onset is placed.", "The onsets share the error of HSE06's gap. In our tests on 150 semiconductors to which it gave 1 to 4 eV, HSE06 missed the measured gap by 0.3 eV on average, and was up to about 1 eV too narrow in ionic ones.", "The remaining notes are on the crystal's structure and ground state.", "The gap in r²SCAN is typically 20 to 30% too narrow, by our tests.", "With spin–orbit coupling a gap in r²SCAN is usually too narrow, so it needn't be nearer the real one than the gap without."], "caution": "Some of these results are doubtful; see the notes after them.", "values": {"refractive_index_at_long_wavelengths": 2.65, "electronic_permittivity": 7.02, "refractive_index_at_589_nm": 2.88, "abbe_number": null, "onset_of_direct_absorption_at_1_per_μm_eV": 2.51, "onset_above_band_gap_eV": 0.06, "onset_of_direct_absorption_at_10_per_μm_eV": 3.3, "direct_absorption_at_589_nm_per_μm": 0, "efficiency_of_an_ideal_solar_cell_0.5_μm_thick_by_direct_absorption_percent": 11.8}, "structure": {"origin_choice": 2, "cell": {"a": 5.279}, "sites": [["Au", "4b", 0, 0, 0], ["S", "2a", 0.25, 0.25, 0.25]], "relaxed_in": "r²SCAN", "starting_structure": "a measured one from the Crystallography Open Database"}, "ground_state": {"method": "r²SCAN", "program": "dft", "energy_above_hull_meV_per_atom": 0, "magnetic_order": "none"}, "notes_on_the_results": {"notes": ["Every transition is moved up by 0.46 eV, which without the coupling would make the least direct gap 2.89 eV, as in HSE06. The coupling narrows r²SCAN's least direct gap by 0.44 eV, to 2.00 eV, which the shift makes 2.45 eV. It narrows r²SCAN's band gap by 0.44 eV, and the same change turns the 2.89 eV in HSE06 into 2.45 eV.", "Up to 9 eV, the mean ε₂, smoothed, has a peak of 13 at 5.2 eV.", "The index rises by 0.2584 from 656 to 486 nm, for an Abbe number of 7.3, which doesn't count, since the crystal absorbs at or near those wavelengths.", "Sunlight (AM1.5G) offers 6.8 mA/cm² above the band gap of 2.45 eV, of which a film 500 nm thick on a mirror, with no reflection at its front, absorbs 6.0. With only the radiative loss of a perfect absorber with that gap, a film's efficiency would be 11.8%.", "Without the coupling, by the same functional and shift, absorption would reach 1 per μm at 2.89 eV, which is at its band gap of 2.89 eV; the index at 589 nm would be 2.81; the Abbe number would be 9.6; a film's efficiency would be 5.8%.", "The remaining notes are on the crystal's structure and ground state.", "Its volume ends 16% larger than in the measured structure from which it began, which is beyond the usual error."]}, "run_times": {"this_property": ["HSE06 single point with band energies (6 atoms, 54 k-points, bands at 1 k-point): 20 s on 16 vCPUs (AMD EPYC).", "r²SCAN+SOC single point with band energies (6 atoms, 54 k-points, with a search for the band edges): 19 s on 16 vCPUs (AMD EPYC).", "r²SCAN+SOC single point with independent-particle optics (6 atoms, 128 k-points, 8,192-point k-mesh for the optics, 56 empty bands): 7.1 min on 16 vCPUs (Intel Xeon).", "r²SCAN single point with independent-particle optics (6 atoms, 128 k-points, 8,192-point k-mesh for the optics, 28 empty bands): 23 s on 16 vCPUs (AMD EPYC).", "r²SCAN single point with independent-particle optics (6 atoms, 108 k-points, 28 empty bands): 18 s on 4 vCPUs (AMD EPYC).", "Together these used 2.2 vCPU-hours."]}}